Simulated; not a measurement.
{"series": "Core levels after adsorption of NH on the close-packed faces of bare metals", "what_changes": "the metal", "about": "These values are gathered from the members' own records, and the series may have further members that aren't given here. A pair of members is compared in the methods that have both. The methods disagree on it if two put it in opposite orders, each by more than any stated margin, and it's otherwise too close to tell if one is within that margin. Signs are counted likewise. A percentage is null where the mean size is within the margin. Agreement between methods doesn't show that they're right.", "quantities": [{"quantity": "N 1s binding energy from the Fermi level, in eV", "methods_and_checks": ["Plane-wave PAW DFT in VASP 6.6.1, as the difference of total energies with and without a core hole, corrected on a surface for the hole's periodic images. Each functional takes the same structure, which r²SCAN+rVV10 in our DFT code relaxed, mostly from a learned potential's proposal. Each element's binding energies are tied to one measured line, so the functionals' agreement on their size shows little, and it's their changes between members that test them. The runs have a frozen core, and on our test molecules r²SCAN's 2p shifts of Al, Si, P and S were on average 6 to 7% larger than all-electron PySCF's, by up to 0.6 eV, and some metals' were off by as large a share or more. A small shift whose initial- and final-state parts nearly cancel can be off by a larger one. A member with unlike atoms of an element gives the sort that its note names. Unless the quantity names an element, that atom can be of another element from one member to the next, as the one that binds comes first. Outside metals each face has its own zero, its vacuum level, so a change of binding energy between faces includes that of their potentials, and spectra wouldn't show it as it stands. Members can differ in their site and coverage, and their own records have the known errors."], "members": [{"member": "bare Cu(111)", "note": "1s of N in NH, bonded to H, and to 3 Cu of the surface", "r²SCAN": 396.33, "RPBE": 396.46, "PBEsol": 396.64}, {"member": "bare Mo(110)", "note": "1s of N in NH, bonded to H, and to 3 Mo of the surface", "r²SCAN": 397.25, "RPBE": 397.33, "PBEsol": 397.48}, {"member": "bare Ru(0001)", "note": "1s of N in NH, bonded to H, and to 3 Ru of the surface", "r²SCAN": 397.62, "RPBE": 397.72, "PBEsol": 397.88}, {"member": "bare Rh(111)", "note": "1s of N in NH, bonded to H, and to 3 Rh of the surface", "r²SCAN": 397.61, "RPBE": 397.72, "PBEsol": 397.88}, {"member": "bare Ir(111)", "note": "1s of N in NH, bonded to H, and to 3 Ir of the surface", "r²SCAN": 398.04, "RPBE": 398.15, "PBEsol": 398.3}], "agreement": {"margin": 0.1, "all methods": {"on_each_member's_sign": {"agree": 5, "disagree": 0}, "on_each_pair's_order": {"agree": 9, "disagree": 0, "too_close_to_tell": 1}}, "RPBE against r²SCAN": {"on_each_member's_sign": {"agree": 5, "disagree": 0}, "on_each_pair's_order": {"agree": 9, "disagree": 0, "too_close_to_tell": 1}, "mean_difference": 0.106, "mean_absolute_difference_as_percent_of_the_mean_size": 0.0, "mean_absolute_difference_in_changes_between_members_as_percent_of_their_mean_size": 2.9}, "PBEsol against r²SCAN": {"on_each_member's_sign": {"agree": 5, "disagree": 0}, "on_each_pair's_order": {"agree": 9, "disagree": 0, "too_close_to_tell": 1}, "mean_difference": 0.266, "mean_absolute_difference_as_percent_of_the_mean_size": 0.1, "mean_absolute_difference_in_changes_between_members_as_percent_of_their_mean_size": 4.5}}}, {"quantity": "shift from the substrate's own line, of a surface atom that the species has changed, in eV", "methods_and_checks": ["Plane-wave PAW DFT in VASP 6.6.1, as the difference of total energies with and without a core hole, corrected on a surface for the hole's periodic images. Each functional takes the same structure, which r²SCAN+rVV10 in our DFT code relaxed, mostly from a learned potential's proposal. Each element's binding energies are tied to one measured line, so the functionals' agreement on their size shows little, and it's their changes between members that test them. The runs have a frozen core, and on our test molecules r²SCAN's 2p shifts of Al, Si, P and S were on average 6 to 7% larger than all-electron PySCF's, by up to 0.6 eV, and some metals' were off by as large a share or more. A small shift whose initial- and final-state parts nearly cancel can be off by a larger one. A member with unlike atoms of an element gives the sort that its note names. Unless the quantity names an element, that atom can be of another element from one member to the next, as the one that binds comes first. Outside metals each face has its own zero, its vacuum level, so a change of binding energy between faces includes that of their potentials, and spectra wouldn't show it as it stands. Members can differ in their site and coverage, and their own records have the known errors."], "members": [{"member": "bare Cu(111)", "note": "2p3/2 of surface Cu bonded to 9 Cu, and to N of the species", "r²SCAN": -0.25, "RPBE": -0.23, "PBEsol": -0.22}, {"member": "bare Mo(110)", "note": "3d5/2 of surface Mo bonded to 10 Mo, and to N of the species", "r²SCAN": 0.02, "RPBE": -0.02, "PBEsol": -0.02}, {"member": "bare Ru(0001)", "note": "3d5/2 of surface Ru bonded to 9 Ru, and to N of the species", "r²SCAN": -0.09, "RPBE": -0.1, "PBEsol": -0.09}, {"member": "bare Rh(111)", "note": "3d5/2 of surface Rh bonded to 9 Rh, and to N of the species", "r²SCAN": -0.08, "RPBE": -0.1, "PBEsol": -0.11}, {"member": "bare Ir(111)", "note": "4f7/2 of surface Ir bonded to 9 Ir, and to N of the species", "r²SCAN": -0.21, "RPBE": -0.21, "PBEsol": -0.2}], "agreement": {"margin": 0.1, "all methods": {"on_each_member's_sign": {"agree": 2, "disagree": 0, "too_close_to_tell": 3}, "on_each_pair's_order": {"agree": 5, "disagree": 0, "too_close_to_tell": 5}}, "RPBE against r²SCAN": {"on_each_member's_sign": {"agree": 2, "disagree": 0, "too_close_to_tell": 3}, "on_each_pair's_order": {"agree": 6, "disagree": 0, "too_close_to_tell": 4}, "mean_difference": -0.01, "mean_absolute_difference_as_percent_of_the_mean_size": 13.8, "mean_absolute_difference_in_changes_between_members_as_percent_of_their_mean_size": 20.9}, "PBEsol against r²SCAN": {"on_each_member's_sign": {"agree": 2, "disagree": 0, "too_close_to_tell": 3}, "on_each_pair's_order": {"agree": 5, "disagree": 0, "too_close_to_tell": 5}, "mean_difference": -0.006, "mean_absolute_difference_as_percent_of_the_mean_size": 16.9, "mean_absolute_difference_in_changes_between_members_as_percent_of_their_mean_size": 26.9}}}]}